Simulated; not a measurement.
{"series": "Molecular crystals with Sb and Si bonded to C, N, and no metal", "what_changes": "the molecule", "about": "These values are gathered from the members' own records, and the series may have further members that aren't given here. A pair of members is compared in the methods that have both. The methods disagree on it if two put it in opposite orders, each by more than any stated margin, and it's otherwise too close to tell if one is within that margin. Signs are counted likewise. A percentage is null where the mean size is within the margin. Agreement between methods doesn't show that they're right.", "quantities": [{"quantity": "the static energy of sublimation, in kJ/mol", "methods_and_checks": ["Plane-wave PAW DFT in VASP 6.6.1, at 520 eV, without spin–orbit coupling. rev-vdW-DF2 relaxed the crystal, with its cell and in its starting symmetry unless a mode at Γ proved clearly unstable, and the free molecule. r²SCAN-D4, r²SCAN+rVV10 and, in all but the dearest crystals, PBE0-D4 are single points on those structures. The compound is taken to stay this crystal and to evaporate whole: melting, other crystal forms, the loss of a ligand and decomposition weren't calculated, so a value doesn't show that it can be sublimed. In a check against measurements, rev-vdW-DF2 met our marks for enthalpies and temperatures, but missed our mark for changes between like compounds. They're mostly halides, carbonyls, cyclopentadienyls and β-diketonates, with no amide or alkoxide. Some vibrations, single points and gases' shapes were redone after its first scores. On 69 measured crystals the enthalpy's mean error was 13% in rev-vdW-DF2, 13% in r²SCAN-D4, 19% in r²SCAN+rVV10 and 11% in PBE0-D4, with biases of +8%, +3%, +17% and +3%. Part of that is the measurements', as two of one compound differ by 13% on average, in the 39 that have several. In rev-vdW-DF2 the change between 92 like pairs was off by 14 kJ/mol (81% of its mean size), with the right sign in 40 of the 53 changes of 10 kJ/mol or more. On 29, the kelvins at which a measured pressure is reached were off by 8%, 12%, 8% and 12%, in that order of methods, and the pressures by a mean 1.0, 1.6, 1.0 and 1.7 powers of ten. For the 16 metal-organics, hypothetical packings included, log10 of the calculated pressure over the measured one averaged +1.2, +1.9, +0.1 and +2.4, and 9 M(acac)3's entropies of sublimation were 12 to 20% too high, which r²SCAN+rVV10's high enthalpies offset. Hypothetical packings were off by 24% in 25 enthalpies and 15% in 6 temperatures, in rev-vdW-DF2. The worst temperature, ZrBr4's, was off by -44%."], "members": [{"member": "C15H39N4SbSi3 (C[Si](C)(C)[N]1CCN2CC[N]([Si](C)(C)C)[Sb]1[N]([Si](C)(C)C)CC2) in R-3, COD 4318861", "rev-vdW-DF2": 136.4, "r²SCAN-D4": 121.6, "r²SCAN+rVV10": 138.1, "PBE0-D4": 118.9}, {"member": "C19H46N3SbSi3 (CC(C)(C)[N]1[Sb]2[N](C(C)(C)C)[Si](C)(C)C([Si]1(C)C)[Si](C)(C)[N]2C(C)(C)C) in P2_1/c, COD 4321292", "rev-vdW-DF2": 141.0, "r²SCAN-D4": 122.6, "r²SCAN+rVV10": 142.7, "PBE0-D4": 117.3}], "agreement": {"margin": 2.0, "all methods": {"on_each_member's_sign": {"agree": 2, "disagree": 0}, "on_each_pair's_order": {"agree": 0, "disagree": 0, "too_close_to_tell": 1}}, "r²SCAN-D4 against rev-vdW-DF2": {"on_each_member's_sign": {"agree": 2, "disagree": 0}, "on_each_pair's_order": {"agree": 0, "disagree": 0, "too_close_to_tell": 1}, "mean_difference": -16.6, "mean_absolute_difference_as_percent_of_the_mean_size": 12.0, "mean_absolute_difference_in_changes_between_members_as_percent_of_their_mean_size": 78.3}, "r²SCAN+rVV10 against rev-vdW-DF2": {"on_each_member's_sign": {"agree": 2, "disagree": 0}, "on_each_pair's_order": {"agree": 1, "disagree": 0}, "mean_difference": 1.7, "mean_absolute_difference_as_percent_of_the_mean_size": 1.2, "mean_absolute_difference_in_changes_between_members_as_percent_of_their_mean_size": 0.0}, "PBE0-D4 against rev-vdW-DF2": {"on_each_member's_sign": {"agree": 2, "disagree": 0}, "on_each_pair's_order": {"agree": 0, "disagree": 0, "too_close_to_tell": 1}, "mean_difference": -20.6, "mean_absolute_difference_as_percent_of_the_mean_size": 14.9, "mean_absolute_difference_in_changes_between_members_as_percent_of_their_mean_size": 134.8}}}]}